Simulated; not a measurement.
{"formula": "Na3VO3Se", "space_group": "R3c", "property": "orbital make-up of the electronic states", "method": {"name": "r²SCAN, with Löwdin's projections of the states", "program": "our DFT code", "known_error": "In our tests on 61 crystals, our DFT code and VASP agreed within 0.05 eV on a centre and 1 point on a share nine times in ten, but another choice of orbitals often changes a share by 10 to 60% of itself, and typically moves a centre by 0.1 eV, or by 0.3 for an early metal's d and 0.7 for a metal's p."}, "notes": ["Our DFT code projects the states on free atoms' orbitals, made orthogonal by Löwdin's method, and our own script averages over energy, so counts and shares are approximate.", "A shell's centre is the mean energy of the middle 80% of its filled states, over all its element's atoms, and its marks are the means around their 10% and 90% points. Its count includes its share of the bonds, so a formally empty shell has one too.", "What a shell has below the lowest energy that is counted, as in the 2s bands of N, O and F, is left out, so its count can be short.", "Energies are from the valence-band top, and states are counted down to −12 eV. A shell may have gaps between its marks, so its centre is a mean and needn't be a level. Weight in a distant band can pull a mark far out, and the centre too.", "The shares of the highest filled and the lowest empty state are means over any states that are degenerate with them. Those within 0.3 eV can differ, since a flatter band nearby can outweigh that state.", "The rest of the states lies in shells that aren't named, such as most elements' outer s, or in no orbital, as between the atoms. Most metals' empty p shells aren't projected on, so their neighbours' counts and shares take in part of that weight.", "These states are calculated without spin–orbit coupling, which would split Se 4p.", "The remaining notes are on the crystal's structure and ground state.", "In a chromate or an alkali metal's vanadate, the gap in r²SCAN can be too wide, as four were by 15 to 23% in our tests."], "values": {"filled_shells": {"V 3d": {"electrons_per_atom": 3.1, "centre_eV": -3.24, "lower_mark_eV": -3.9, "upper_mark_eV": -1.6}, "O 2p": {"electrons_per_atom": 4.9, "centre_eV": -2.54, "lower_mark_eV": -3.7, "upper_mark_eV": -1.1}, "Se 4p": {"electrons_per_atom": 5.0, "centre_eV": -0.57, "lower_mark_eV": -2.1, "upper_mark_eV": -0.1}}, "shares_within_0.3_eV_of_the_valence_band_top_percent": {"Se 4p": 76, "O 2p": 18, "V 3d": 2, "the rest": 4}, "shares_within_0.3_eV_of_the_conduction_band_bottom_percent": {"V 3d": 68, "O 2p": 22, "Se 4p": 4, "the rest": 7}, "shares_of_the_highest_filled_state_percent": {"Se 4p": 73, "O 2p": 22, "V 3d": 1, "the rest": 4}, "shares_of_the_lowest_empty_state_percent": {"V 3d": 70, "O 2p": 20, "Se 4p": 1, "the rest": 9}}, "structure": {"cell": {"a": 8.665, "c": 12.248}, "sites": [["Na", "18b", 0.0025, 0.3187, 0], ["V", "6a", 0, 0, 0.2866], ["O", "18b", 0.147, 0.4809, 0.4944], ["Se", "6a", 0, 0, 0.0936]], "relaxed_in": "r²SCAN", "starting_structure": "a calculated one, made by putting other elements into a structure from the Materials Project or the Crystallography Open Database and relaxing it with the learned potential PET-OMat"}, "ground_state": {"method": "r²SCAN", "program": "our DFT code", "energy_above_hull_meV_per_atom": 0, "magnetic_order": "none"}, "run_times": {"this_property": ["Our DFT code, r²SCAN single point with density of states (16 atoms, 4×4×4 k-mesh, 9×9×9 k-mesh for the density of states): 29 s on 16 vCPUs (Intel Xeon)."]}}